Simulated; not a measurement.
{"formula": "ZnMn2O4", "space_group": "I4_1/amd", "property": "relaxed structure and ground state", "method": {"name": "r²SCAN+rVV10", "program": "dft", "in_general": "The crystal is relaxed with density functional theory in a plane-wave PAW code, using r²SCAN+rVV10, with spin. That is r²SCAN, a meta-GGA functional, with the nonlocal rVV10 term for dispersion forces. DFT starts from a learned potential's guess (PET-MAD or PET-OMat) where that lies near the starting structure, and from the starting structure too where the guess goes far. A few collinear magnetic orders are tried wherever a moment survives, and the relaxation keeps the starting symmetry unless such an order lowers it. All this is at 0 K, for perfectly ordered crystals, without zero-point energy, spin–orbit coupling or a Hubbard U."}, "structure": {"origin_choice": 2, "cell": {"a": 5.687, "c": 9.21}, "sites": [["Zn", "4a", 0, 0.75, 0.125], ["Mn", "8d", 0, 0, 0.5], ["O", "16h", 0, 0.0237, 0.2548]], "relaxed_in": "r²SCAN+rVV10", "starting_structure": "a measured one from the Crystallography Open Database", "before_relaxation": {"space_group": "I4_1/amd", "origin_choice": 2, "cell": {"a": 5.722, "c": 9.236}, "sites": [["Zn", "4a", 0, 0.75, 0.125], ["Mn", "8d", 0, 0, 0.5], ["O", "16h", 0, 0.023, 0.261]]}}, "values": {"volume_Å3_per_atom": 10.64, "density_g_per_cm3": 5.34, "formation_energy_eV_per_atom": -2.038, "cohesive_energy_eV_per_atom": 4.9, "band_gap_eV": 1.2, "least_direct_gap_eV": 1.26, "magnetic_order": "antiferromagnetic", "net_spin_moment_μB_per_formula_unit": 0.0, "largest_atomic_spin_moment_μB": 3.22}, "measured": ["Measured at an unlisted temperature: a = 5.722 Å and c = 9.236 Å (Annales de Chimie, page 301, 1972; COD 9012842). The relaxed volume is 1.5% smaller. In the measured cell, the relaxed fractional coordinates put every atom within 0.06 Å of its measured place."], "notes_on_the_results": {"notes": ["Relaxed ZnMn₂O₄: space group I4_1/amd, 14 atoms in the primitive cell, 10.64 Å³ per atom, 5.34 g/cm³", "Neighbours: Zn has 4 O at 1.96 Å [ZnO₄ tetrahedron, angles 105 to 112°]. Mn has 6 O (4 at 1.92 and 2 at 2.26 Å) [MnO₆ octahedron, uneven bonds, angles 84 to 96°]. O has 3 Mn (2 at 1.92 and 1 at 2.26 Å) and 1 Zn at 1.96 Å. The shortest Mn–Mn distance is 2.84 Å, Zn–Mn 3.38 Å and Zn–Zn 3.66 Å.", "Formation energy: −2.038 eV per atom, from hcp Zn (space group P6_3/mmc), antiferromagnetic δ-Mn (space group Im-3m, lower in r²SCAN+rVV10 than its usual form) and O₂ molecules.", "Magnetism: antiferromagnetic, with no net moment. Spins are opposed in all of the Mn–Mn pairs at 2.84 Å and in half at 3.06 Å. The spins form alternating (110) layers, 2.0 Å apart. The moments within atomic spheres, whose radii are about 0.4 of each atom's shortest bond and so grow with it, are Mn ±3.22, O ±0.05 μB.", "This is the lowest state found from eight collinear starts. On the structure relaxed from parallel spins, rougher runs with fewer k-points give the states these energies in meV per Mn, by the share of Mn–Mn pairs that are opposed: this order (all at 2.85 Å, half at 3.06 Å and all at 5.43 Å), −69; all at 2.85 Å, half at 3.06 Å and none at 5.43 Å, −66; half at 2.85 Å, 3/4 at 3.06 Å and half at 5.43 Å, −47; half at 2.85 Å, half at 3.06 Å and half at 5.43 Å, −40; parallel, 0. With each relaxed and with the full k-points, this state lies 71 meV per Mn below parallel spins. The list leaves out further states, from −36 up.", "This order strains the crystal by up to 0.6%, which is averaged out in the structure above.", "Band gap (r²SCAN+rVV10): 1.20 eV, indirect, from a point near k = (0.35, 0.35, 0.45) to a point near k = (0.5, 0.5, 0.5). At their nearest, the two edges' k-points lie 0.24 Å⁻¹ apart. The least direct gap is 1.26 eV, at a point near k = (0.5, 0.5, 0.5). Here k is in the reciprocal axes of the conventional cell."]}, "run_times": {"this_calculation": ["r²SCAN+rVV10 single point, 10 runs (spin-polarised): from 10 s (14 atoms, 75 k-points, light settings) to 27 s (28 atoms, 36 k-points, light settings) on 4 vCPUs, summing to 2.6 min.", "r²SCAN+rVV10 single point, 4 runs (spin-polarised): from 6 s to 15 s (both of those: 28 atoms, 54 k-points, light settings) on 16 vCPUs (AMD EPYC), summing to 41 s.", "r²SCAN+rVV10 relaxation, 2 runs (14 atoms, spin-polarised, 6 steps): 6 s (75 k-points) and 11 s (5×5×5 k-mesh) on 16 vCPUs (AMD EPYC).", "r²SCAN+rVV10 single point with band energies, 2 runs (14 atoms, 245 k-points, spin-polarised): 9 s (bands at 47 k-points) and 14 s (bands at 132 k-points) on 16 vCPUs (AMD EPYC).", "Together these used 32 vCPU-minutes."]}}